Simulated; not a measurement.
{"material": "amorphous SiO₂/largely crystalline HfO₂ with an oxide layer of 75% Pb and 25% Ce", "family": "dipole layers between amorphous silica and largely crystalline hafnia", "design": {"dopant": "Pb", "codopant": "Ce", "share": 25}, "added_cations_1e14_per_cm2": {"Ce": 1.81, "Pb": 5.44}, "method": "Learned potentials made this structure. NEP89 quenched the two films, and PET-MAD relaxed them, and then, with every mass set to 25 u, melted the middle of the stack at 5000 K, held it at 3200 K for 4.5 ps, cooled it to 1400 K in 9 ps and then to 100 K, and relaxed it. r²SCAN at 500 eV (PAW, Γ point, dipole correction) then relaxed it for up to 12 steps, towards 0.12 eV/Å. Atoms tagged 0 stayed where the potentials put them, and those tagged 2 moved as one body. The undoped stacks' and crystalline oxides' values were calculated beforehand in the DFT code, with the same PAW files. A threshold shift is the vacuum step of a blank, which is the same stack with a layer of HfO₂, less this stack's.", "check_against_measurements": "This method missed its check: for six elements, differences between mean shifts were 0.32 V off, where 0.25 was allowed and predicting no change gives 0.44. That supports a large change's direction, and not its size. The other quantities are unchecked. No measured shift was compared for Ce. No measured shift was compared for Pb.", "limits": "There is no silicon channel, gate metal or fixed charge, and the layer was put at the interface by hand. The potentials have no explicit long-range electrostatics. PET-MAD's energies favour large dipoles more than r²SCAN's do, so it probably exaggerates differences between layers. The slab's free faces can set its gap. The melt's height is fixed by an assumed volume for each oxide, which the added thickness mostly repeats.", "note": "This is one small glass. Its step scatters from glass to glass by 0.6 to 1.2 V, depending on the layer, so only the mean of many is a prediction. A state's shares are as the DFT code divides it among the atoms, and another division would give other shares.", "zero_of_the_shifts": "The blank only adds HfO₂ to HfO₂, which should shift nothing, yet its vacuum step lies 0.26 ± 0.05 V from that of the stack with no layer, for an unknown cause. So the zero of these shifts is unsure by about that much, and those from the blank were mostly more negative than the measured ones.", "threshold_shift_of_all_cells_V": {"mean": -0.707, "standard_error": 0.065, "cells": 122, "mean_from_the_stack_with_no_layer": -0.448}, "r2SCAN": {"vacuum_step_hafnia_less_silica_eV": -1.143, "slab_gap_eV": 1.349, "highest_filled_state_shares": {"Si": 0.02, "O": 0.7, "Hf": 0.02, "Pb": 0.24, "Ce": 0.02}, "lowest_empty_state_shares": {"Si": 0.0, "O": 0.04, "Hf": 0.0, "Pb": 0.0, "Ce": 0.96}, "threshold_shift_V": -0.484, "largest_force_left_eV_per_angstrom": 0.118, "dopants": {"Ce": {"effective_coordination_number": 6.0, "oxygen_bond_angstrom": 2.28, "share_of_its_oxygens_on_Si": 0.43, "share_of_its_oxygens_on_Hf": 0.5}, "Pb": {"effective_coordination_number": 3.82, "oxygen_bond_angstrom": 2.397, "share_of_its_oxygens_on_Si": 0.47, "share_of_its_oxygens_on_Hf": 0.53}}, "Si_O_Si_bridges": 42, "oxygens_on_one_Si": 12, "O_O_bonds": 0}, "structure_from_the_learned_potentials": {"cell_angstrom": [10.5, 10.5, 30.0], "elements": "Si Si O O Si O O Si O Si Si Si O O O O Si Si O O O O Si O O O O O Si O Si O O O O O Si O Si O Si O O O O O O O O O Si O Si Si Si Si O Si O O O O O Si Si O O O O O O Si O O O O O O Hf O O O O O Hf O O Hf O Hf O O Hf O O O Hf Hf O Hf Hf O O Hf O O O O Hf Hf O Hf Hf Hf O O O O Hf O O O O O O O Hf O Hf Hf O O Hf O O O O Hf Hf Hf O Hf O O Pb O O Pb Pb O O Pb Ce O Pb Ce O O Pb O O O", "tags": "100111101110010111010010101001011010100111000111111010001110000100111010112212212112222221111121121222211212222121211112221111112122212121211122111111111111111111", "positions_angstrom": [[6.193, 6.09, 11.784], [10.06, 7.42, 6.506], [2.42, 7.739, 7.644], [3.47, 8.102, 10.037], [7.564, 9.62, 17.134], [0.739, 3.554, 9.616], [5.408, 7.485, 11.728], [6.4, 3.985, 7.052], [5.306, 9.726, 10.258], [2.013, 2.05, 12.046], [6.637, 2.21, 11.725], [7.18, 6.887, 6.199], [9.618, 8.591, 7.557], [0.445, 2.672, 12.047], [2.889, 2.609, 8.568], [0.555, 9.659, 10.322], [0.112, 4.023, 11.01], [7.613, 4.39, 9.851], [6.654, 5.325, 6.109], [9.334, 7.939, 11.68], [2.307, 5.9, 5.848], [6.117, 7.909, 5.469], [4.321, 3.787, 11.652], [0.992, 3.598, 7.042], [4.285, 4.296, 10.133], [8.722, 7.001, 5.64], [7.688, 8.561, 13.616], [6.251, 1.048, 8.616], [8.091, 9.01, 7.922], [5.167, 4.96, 12.404], [3.432, 8.661, 8.494], [2.182, 1.125, 10.721], [9.648, 10.36, 12.653], [0.709, 1.144, 8.49], [6.808, 5.715, 10.333], [4.889, 4.062, 7.622], [8.6, 7.339, 13.026], [2.571, 5.163, 8.323], [4.986, 8.916, 6.094], [3.856, 9.457, 12.427], [1.562, 0.18, 9.524], [1.131, 8.61, 12.735], [0.806, 8.001, 5.602], [0.138, 6.085, 7.266], [6.625, 2.439, 6.471], [2.684, 1.194, 13.262], [7.075, 0.715, 11.243], [7.484, 6.148, 12.765], [6.839, 3.12, 10.436], [9.048, 4.259, 10.584], [4.489, 8.687, 11.174], [2.778, 10.134, 8.487], [10.442, 9.173, 11.807], [1.266, 2.675, 8.377], [3.678, 4.028, 8.688], [6.469, 0.862, 6.991], [2.805, 3.491, 12.091], [3.876, 0.059, 13.649], [5.035, 2.36, 11.944], [7.447, 4.266, 8.251], [7.717, 10.283, 6.935], [4.834, 8.659, 7.7], [3.55, 8.438, 5.407], [6.616, 0.022, 9.844], [1.484, 5.181, 7.097], [7.299, 7.582, 7.685], [0.584, 5.317, 11.764], [7.818, 9.528, 9.42], [7.491, 2.454, 13.044], [5.354, 0.035, 6.066], [5.433, 0.439, 13.961], [2.321, 7.546, 6.029], [10.367, 0.919, 20.624], [7.227, 4.24, 17.16], [3.635, 4.381, 24.542], [6.08, 7.875, 24.59], [7.808, 0.847, 20.907], [6.4, 6.123, 22.777], [7.517, 0.875, 23.057], [2.6, 2.689, 18.953], [3.679, 6.12, 22.581], [0.166, 9.681, 18.916], [2.567, 7.926, 20.831], [8.934, 9.623, 22.58], [7.517, 4.374, 23.063], [8.888, 7.875, 24.538], [3.634, 0.876, 24.532], [2.268, 7.872, 23.059], [6.075, 0.87, 24.582], [1.344, 4.38, 19.364], [10.067, 4.047, 16.255], [2.792, 9.889, 18.759], [9.286, 9.625, 20.454], [0.015, 5.909, 18.754], [8.881, 0.877, 24.534], [5.067, 0.935, 20.724], [3.957, 6.121, 20.462], [10.182, 6.123, 24.166], [5.455, 9.612, 19.086], [2.268, 4.374, 23.064], [4.933, 9.621, 24.161], [6.399, 2.625, 22.775], [1.154, 9.624, 22.779], [9.513, 2.372, 17.08], [2.534, 0.861, 20.891], [6.079, 4.37, 24.593], [10.362, 4.384, 20.812], [8.927, 2.628, 22.581], [4.931, 6.122, 24.169], [2.265, 0.875, 23.062], [3.678, 2.631, 22.583], [9.253, 6.105, 20.476], [7.52, 7.873, 23.063], [3.971, 2.635, 20.448], [1.149, 6.122, 22.772], [0.091, 2.802, 18.893], [7.892, 6.183, 18.994], [10.291, 7.828, 20.61], [9.219, 2.613, 20.483], [8.886, 4.381, 24.539], [3.681, 9.621, 22.577], [1.148, 2.624, 22.772], [0.565, 1.106, 17.072], [7.79, 7.961, 20.891], [2.547, 4.374, 20.975], [5.047, 4.372, 20.619], [1.316, 0.923, 19.087], [8.029, 9.693, 18.778], [10.18, 9.622, 24.168], [6.538, 4.47, 19.085], [0.83, 7.871, 24.589], [0.824, 0.875, 24.591], [4.93, 2.623, 24.168], [5.05, 7.831, 20.733], [0.828, 4.371, 24.589], [7.787, 4.26, 20.76], [3.637, 7.874, 24.531], [3.933, 9.656, 20.483], [10.179, 2.624, 24.166], [6.512, 7.822, 19.273], [6.806, 8.193, 17.195], [6.526, 0.886, 19.266], [6.404, 9.622, 22.769], [8.927, 6.125, 22.581], [6.14, 2.521, 16.026], [1.652, 8.206, 16.757], [8.388, 1.991, 15.412], [0.772, 9.86, 15.388], [3.933, 8.836, 16.754], [5.379, 6.147, 18.867], [5.51, 2.625, 18.829], [1.368, 6.539, 13.43], [7.833, 0.114, 13.862], [8.173, 2.211, 18.734], [8.839, 5.975, 16.766], [1.331, 7.857, 18.854], [9.648, 6.655, 14.057], [2.644, 5.946, 18.916], [9.238, 3.793, 13.942], [6.581, 0.463, 17.132], [8.65, 9.784, 15.98], [3.198, 9.964, 15.016]]}, "structure_after_r2SCAN": {"cell_angstrom": [10.5, 10.5, 30.0], "elements": "Si Si O O Si O O Si O Si Si Si O O O O Si Si O O O O Si O O O O O Si O Si O O O O O Si O Si O Si O O O O O O O O O Si O Si Si Si Si O Si O O O O O Si Si O O O O O O Si O O O O O O Hf O O O O O Hf O O Hf O Hf O O Hf O O O Hf Hf O Hf Hf O O Hf O O O O Hf Hf O Hf Hf Hf O O O O Hf O O O O O O O Hf O Hf Hf O O Hf O O O O Hf Hf Hf O Hf O O Pb O O Pb Pb O O Pb Ce O Pb Ce O O Pb O O O", "tags": "100111101110010111010010101001011010100111000111111010001110000100111010112212212112222221111121121222211212222121211112221111112122212121211122111111111111111111", "positions_angstrom": [[6.179, 6.077, 11.781], [10.06, 7.42, 6.506], [2.42, 7.739, 7.644], [3.465, 8.083, 10.023], [7.627, 9.66, 16.934], [0.738, 3.564, 9.606], [5.369, 7.457, 11.727], [6.4, 3.985, 7.052], [5.316, 9.694, 10.243], [1.99, 2.065, 12.022], [6.568, 2.21, 11.682], [7.18, 6.887, 6.199], [9.618, 8.591, 7.557], [0.425, 2.679, 12.026], [2.889, 2.609, 8.568], [0.566, 9.631, 10.266], [0.092, 4.025, 10.989], [7.592, 4.383, 9.848], [6.654, 5.325, 6.109], [9.319, 7.935, 11.61], [2.307, 5.9, 5.848], [6.117, 7.909, 5.469], [4.288, 3.797, 11.639], [0.992, 3.598, 7.042], [4.252, 4.336, 10.134], [8.722, 7.001, 5.64], [7.666, 8.595, 13.531], [6.251, 1.048, 8.616], [8.091, 9.01, 7.922], [5.172, 4.933, 12.407], [3.432, 8.661, 8.494], [2.162, 1.142, 10.7], [9.624, 10.383, 12.518], [0.709, 1.144, 8.49], [6.787, 5.71, 10.325], [4.889, 4.062, 7.622], [8.582, 7.373, 12.97], [2.571, 5.163, 8.323], [4.986, 8.916, 6.094], [3.829, 9.459, 12.385], [1.561, 0.18, 9.509], [1.103, 8.624, 12.689], [0.806, 8.001, 5.602], [0.138, 6.085, 7.266], [6.625, 2.439, 6.471], [2.673, 1.199, 13.221], [7.058, 0.728, 11.219], [7.48, 6.158, 12.743], [6.786, 3.124, 10.403], [9.02, 4.223, 10.58], [4.478, 8.67, 11.156], [2.778, 10.134, 8.487], [10.424, 9.17, 11.736], [1.266, 2.675, 8.377], [3.678, 4.028, 8.688], [6.469, 0.862, 6.991], [2.773, 3.514, 12.093], [3.901, 0.088, 13.575], [4.962, 2.337, 11.857], [7.447, 4.266, 8.251], [7.717, 10.283, 6.935], [4.834, 8.659, 7.7], [3.55, 8.438, 5.407], [6.611, 0.011, 9.831], [1.484, 5.181, 7.097], [7.299, 7.582, 7.685], [0.54, 5.328, 11.742], [7.826, 9.528, 9.42], [7.39, 2.502, 13.006], [5.354, 0.035, 6.066], [5.468, 0.473, 13.815], [2.321, 7.546, 6.029], [10.436, 0.961, 20.401], [7.21, 4.331, 16.908], [3.695, 4.422, 24.292], [6.14, 7.917, 24.339], [7.871, 0.898, 20.659], [6.46, 6.165, 22.527], [7.577, 0.917, 22.807], [2.657, 2.728, 18.711], [3.739, 6.162, 22.331], [0.215, 9.726, 18.688], [2.622, 7.961, 20.574], [8.994, 9.664, 22.33], [7.577, 4.416, 22.813], [8.948, 7.917, 24.288], [3.694, 0.918, 24.282], [2.328, 7.914, 22.809], [6.135, 0.912, 24.332], [1.397, 4.409, 19.12], [10.103, 4.066, 16.063], [2.853, 9.9, 18.5], [9.352, 9.667, 20.224], [0.051, 5.927, 18.519], [8.942, 0.919, 24.284], [5.126, 0.979, 20.48], [3.999, 6.166, 20.207], [10.242, 6.164, 23.916], [5.514, 9.649, 18.856], [2.328, 4.416, 22.813], [4.993, 9.663, 23.911], [6.459, 2.667, 22.525], [1.214, 9.665, 22.529], [9.599, 2.375, 16.881], [2.601, 0.896, 20.634], [6.139, 4.412, 24.343], [10.433, 4.415, 20.583], [8.987, 2.67, 22.331], [4.991, 6.163, 23.919], [2.325, 0.917, 22.812], [3.738, 2.673, 22.333], [9.312, 6.125, 20.239], [7.58, 7.914, 22.813], [4.033, 2.68, 20.196], [1.209, 6.164, 22.522], [0.152, 2.821, 18.67], [7.928, 6.218, 18.785], [10.343, 7.855, 20.359], [9.278, 2.645, 20.247], [8.946, 4.422, 24.289], [3.741, 9.662, 22.327], [1.208, 2.665, 22.522], [0.661, 1.139, 16.837], [7.852, 8.019, 20.651], [2.609, 4.416, 20.722], [5.108, 4.421, 20.376], [1.384, 0.943, 18.859], [8.085, 9.753, 18.56], [10.241, 9.664, 23.918], [6.578, 4.524, 18.856], [0.89, 7.913, 24.339], [0.884, 0.917, 24.34], [4.99, 2.665, 23.918], [5.109, 7.869, 20.503], [0.889, 4.413, 24.339], [7.849, 4.293, 20.519], [3.698, 7.916, 24.281], [3.99, 9.69, 20.234], [10.239, 2.666, 23.916], [6.567, 7.858, 19.055], [6.892, 8.222, 16.978], [6.578, 0.931, 19.029], [6.464, 9.664, 22.519], [8.988, 6.167, 22.33], [6.155, 2.59, 15.836], [1.679, 8.193, 16.508], [8.43, 2.01, 15.25], [0.848, 9.897, 15.176], [3.97, 8.736, 16.583], [5.415, 6.198, 18.62], [5.56, 2.669, 18.587], [1.346, 6.557, 13.389], [7.837, 0.162, 13.773], [8.22, 2.271, 18.485], [8.865, 6.032, 16.544], [1.353, 7.87, 18.612], [9.644, 6.726, 14.007], [2.689, 5.976, 18.658], [9.19, 3.829, 13.83], [6.628, 0.482, 16.894], [8.732, 9.84, 15.799], [3.28, 10.03, 14.969]]}, "run_times": ["melt and quench of 2 cells with the learned potential PET-MAD, 64 runs (162 atoms): 2,190 to 7,304 s each on 4 vCPUs (AMD EPYC, Intel Xeon).", "r²SCAN relaxation, 128 runs (162 atoms): 320 to 14,587 s each on 16 vCPUs (AMD EPYC, Intel Xeon).", "HSE06 single point, 3 runs (162 atoms): 591 to 923 s each on 16 vCPUs (AMD EPYC)."]}